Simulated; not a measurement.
{"series": "A free film of polar orthorhombic (Pca2₁) HfO2 with (111) faces, 5 layers of cations thick, at its crystal's own lattice, with n × (O replaced by 2 F) on each face of the cell", "what_changes": "the number n", "about": "These values are gathered from the members' own records, and the series may have further members that aren't given here. A pair of members is compared in the methods that have both. The methods disagree on it if two put it in opposite orders, each by more than any stated margin, and it's otherwise too close to tell if one is within that margin. Signs are counted likewise. A percentage is null where the mean size is within the margin. Agreement between methods doesn't show that they're right.", "quantities": [{"quantity": "the film's energy over the compound's usual crystal, against free HF and H2O at 0 K, in meV per cation", "methods_and_checks": ["Single points, in VASP unless another code is named, on r²SCAN+rVV10 structures that the learned potential PET-MAD searched, at 0 K with static nuclei. One-shot HSE06 is HSE06's energy and levels on r²SCAN+rVV10's orbitals, without self-consistency. It hasn't been checked against measurements. A search with twice the effort, from another seed, found a lower form, by over 0.02 J/m², in 3 of 34 films with an ending or moved ions that keep their phase. The largest gain was 0.09 J/m², or 8% of their mean surface energy. The records give the forms so found, but a film with no such start may have missed as much."], "members": [{"member": "n = 1", "note": "Its faces have over 11 μC/cm² of uncancelled charge.", "r²SCAN+rVV10": 288.7, "r²SCAN": 237.6, "PBEsol": 239.5, "LDA": 273.7, "one-shot HSE06": 225.9}, {"member": "n = 2", "note": "Its faces have over 11 μC/cm² of uncancelled charge.", "r²SCAN+rVV10": 91.7, "r²SCAN": 46.6, "PBEsol": 69.6, "LDA": 75.6, "one-shot HSE06": 54.2}, {"member": "n = 4", "note": "Its faces have over 11 μC/cm² of uncancelled charge.", "r²SCAN+rVV10": -218.1, "r²SCAN": -253.9, "PBEsol": -184.4, "LDA": -231.5, "one-shot HSE06": -200.5}], "agreement": {"margin": 3.0, "all methods": {"on_each_member's_sign": {"agree": 3, "disagree": 0}, "on_each_pair's_order": {"agree": 3, "disagree": 0}}, "r²SCAN against r²SCAN+rVV10": {"on_each_member's_sign": {"agree": 3, "disagree": 0}, "on_each_pair's_order": {"agree": 3, "disagree": 0}, "mean_difference": -44.0, "mean_absolute_difference_as_percent_of_the_mean_size": 22.1, "mean_absolute_difference_in_changes_between_members_as_percent_of_their_mean_size": 3.0}, "PBEsol against r²SCAN+rVV10": {"on_each_member's_sign": {"agree": 3, "disagree": 0}, "on_each_pair's_order": {"agree": 3, "disagree": 0}, "mean_difference": -12.5, "mean_absolute_difference_as_percent_of_the_mean_size": 17.5, "mean_absolute_difference_in_changes_between_members_as_percent_of_their_mean_size": 16.4}, "LDA against r²SCAN+rVV10": {"on_each_member's_sign": {"agree": 3, "disagree": 0}, "on_each_pair's_order": {"agree": 3, "disagree": 0}, "mean_difference": -14.8, "mean_absolute_difference_as_percent_of_the_mean_size": 7.4, "mean_absolute_difference_in_changes_between_members_as_percent_of_their_mean_size": 0.5}, "one-shot HSE06 against r²SCAN+rVV10": {"on_each_member's_sign": {"agree": 3, "disagree": 0}, "on_each_pair's_order": {"agree": 3, "disagree": 0}, "mean_difference": -27.6, "mean_absolute_difference_as_percent_of_the_mean_size": 19.7, "mean_absolute_difference_in_changes_between_members_as_percent_of_their_mean_size": 15.9}}}, {"quantity": "the film's gap, in eV", "methods_and_checks": ["Single points, in VASP unless another code is named, on r²SCAN+rVV10 structures that the learned potential PET-MAD searched, at 0 K with static nuclei. One-shot HSE06 is HSE06's energy and levels on r²SCAN+rVV10's orbitals, without self-consistency. The crystals' ionisation energies in HSE06, one-shot or self-consistent, against 9 from photoemission on oxides and GaN: 7% off on average (our mark is 10%), and 3 are too large in size; the changes between them are 71% off (mark 50%), and 24 of 27 go the right way. This missed our marks. A search with twice the effort, from another seed, found a lower form, by over 0.02 J/m², in 3 of 34 films with an ending or moved ions that keep their phase. The largest gain was 0.09 J/m², or 8% of their mean surface energy. The records give the forms so found, but a film with no such start may have missed as much. One-shot gaps are wider than self-consistent ones by 10% in TiO2, 32% in CeO2, and within 5% of them in our other compounds that had both."], "members": [{"member": "n = 1", "note": "Its faces have over 11 μC/cm² of uncancelled charge.", "r²SCAN+rVV10": 3.1, "one-shot HSE06": 4.34}, {"member": "n = 2", "note": "Its faces have over 11 μC/cm² of uncancelled charge.", "r²SCAN+rVV10": 3.82, "one-shot HSE06": 5.14}, {"member": "n = 4", "note": "Its faces have over 11 μC/cm² of uncancelled charge.", "r²SCAN+rVV10": 4.18, "one-shot HSE06": 5.47}], "agreement": {"margin": 0.05, "one-shot HSE06 against r²SCAN+rVV10": {"on_each_member's_sign": {"agree": 3, "disagree": 0}, "on_each_pair's_order": {"agree": 3, "disagree": 0}, "mean_difference": 1.28, "mean_absolute_difference_as_percent_of_the_mean_size": 34.7, "mean_absolute_difference_in_changes_between_members_as_percent_of_their_mean_size": 7.4}}}, {"quantity": "the energy of the change from the bare film, against free HF and H2O at 0 K, in eV for each (O replaced by 2 F)", "methods_and_checks": ["Single points, in VASP unless another code is named, on r²SCAN+rVV10 structures that the learned potential PET-MAD searched, at 0 K with static nuclei. One-shot HSE06 is HSE06's energy and levels on r²SCAN+rVV10's orbitals, without self-consistency. It hasn't been checked against measurements. A search with twice the effort, from another seed, found a lower form, by over 0.02 J/m², in 3 of 34 films with an ending or moved ions that keep their phase. The largest gain was 0.09 J/m², or 8% of their mean surface energy. The records give the forms so found, but a film with no such start may have missed as much."], "members": [{"member": "n = 1", "note": "Its faces have over 11 μC/cm² of uncancelled charge.", "r²SCAN+rVV10": -2.503, "r²SCAN": -2.451, "PBEsol": -2.192, "LDA": -2.427, "one-shot HSE06": -2.263}, {"member": "n = 2", "note": "Its faces have over 11 μC/cm² of uncancelled charge.", "r²SCAN+rVV10": -2.237, "r²SCAN": -2.18, "PBEsol": -1.945, "LDA": -2.204, "one-shot HSE06": -1.99}, {"member": "n = 4", "note": "Its faces have over 11 μC/cm² of uncancelled charge.", "r²SCAN+rVV10": -1.893, "r²SCAN": -1.841, "PBEsol": -1.608, "LDA": -1.87, "one-shot HSE06": -1.632}], "agreement": {"margin": 0.03, "all methods": {"on_each_member's_sign": {"agree": 3, "disagree": 0}, "on_each_pair's_order": {"agree": 3, "disagree": 0}}, "r²SCAN against r²SCAN+rVV10": {"on_each_member's_sign": {"agree": 3, "disagree": 0}, "on_each_pair's_order": {"agree": 3, "disagree": 0}, "mean_difference": 0.0537, "mean_absolute_difference_as_percent_of_the_mean_size": 2.4, "mean_absolute_difference_in_changes_between_members_as_percent_of_their_mean_size": 0.8}, "PBEsol against r²SCAN+rVV10": {"on_each_member's_sign": {"agree": 3, "disagree": 0}, "on_each_pair's_order": {"agree": 3, "disagree": 0}, "mean_difference": 0.296, "mean_absolute_difference_as_percent_of_the_mean_size": 13.4, "mean_absolute_difference_in_changes_between_members_as_percent_of_their_mean_size": 4.3}, "LDA against r²SCAN+rVV10": {"on_each_member's_sign": {"agree": 3, "disagree": 0}, "on_each_pair's_order": {"agree": 3, "disagree": 0}, "mean_difference": 0.044, "mean_absolute_difference_as_percent_of_the_mean_size": 2.0, "mean_absolute_difference_in_changes_between_members_as_percent_of_their_mean_size": 8.7}, "one-shot HSE06 against r²SCAN+rVV10": {"on_each_member's_sign": {"agree": 3, "disagree": 0}, "on_each_pair's_order": {"agree": 3, "disagree": 0}, "mean_difference": 0.249, "mean_absolute_difference_as_percent_of_the_mean_size": 11.3, "mean_absolute_difference_in_changes_between_members_as_percent_of_their_mean_size": 3.4}}}, {"quantity": "the vacuum's level beside the polarisation's negative face, over that beside its positive one, in eV", "methods_and_checks": ["Single points, in VASP unless another code is named, on r²SCAN+rVV10 structures that the learned potential PET-MAD searched, at 0 K with static nuclei. One-shot HSE06 is HSE06's energy and levels on r²SCAN+rVV10's orbitals, without self-consistency. It hasn't been checked against measurements. A search with twice the effort, from another seed, found a lower form, by over 0.02 J/m², in 3 of 34 films with an ending or moved ions that keep their phase. The largest gain was 0.09 J/m², or 8% of their mean surface energy. The records give the forms so found, but a film with no such start may have missed as much."], "members": [{"member": "n = 1", "note": "Its faces have over 11 μC/cm² of uncancelled charge.", "r²SCAN+rVV10": 2.34, "r²SCAN": 2.34, "PBEsol": 2.14, "LDA": 2.12}, {"member": "n = 2", "note": "Its faces have over 11 μC/cm² of uncancelled charge.", "r²SCAN+rVV10": 1.66, "r²SCAN": 1.66, "PBEsol": 1.5, "LDA": 1.49}, {"member": "n = 4", "note": "Its faces have over 11 μC/cm² of uncancelled charge.", "r²SCAN+rVV10": 0.51, "r²SCAN": 0.51, "PBEsol": 0.46, "LDA": 0.45}], "agreement": {"margin": 0.05, "all methods": {"on_each_member's_sign": {"agree": 3, "disagree": 0}, "on_each_pair's_order": {"agree": 3, "disagree": 0}}, "r²SCAN against r²SCAN+rVV10": {"on_each_member's_sign": {"agree": 3, "disagree": 0}, "on_each_pair's_order": {"agree": 3, "disagree": 0}, "mean_difference": 0.0, "mean_absolute_difference_as_percent_of_the_mean_size": 0.0, "mean_absolute_difference_in_changes_between_members_as_percent_of_their_mean_size": 0.0}, "PBEsol against r²SCAN+rVV10": {"on_each_member's_sign": {"agree": 3, "disagree": 0}, "on_each_pair's_order": {"agree": 3, "disagree": 0}, "mean_difference": -0.137, "mean_absolute_difference_as_percent_of_the_mean_size": 9.1, "mean_absolute_difference_in_changes_between_members_as_percent_of_their_mean_size": 8.2}, "LDA against r²SCAN+rVV10": {"on_each_member's_sign": {"agree": 3, "disagree": 0}, "on_each_pair's_order": {"agree": 3, "disagree": 0}, "mean_difference": -0.15, "mean_absolute_difference_as_percent_of_the_mean_size": 10.0, "mean_absolute_difference_in_changes_between_members_as_percent_of_their_mean_size": 8.7}}}, {"quantity": "the polar shift in the film's middle, as a percentage of the crystal's", "methods_and_checks": ["Single points, in VASP unless another code is named, on r²SCAN+rVV10 structures that the learned potential PET-MAD searched, at 0 K with static nuclei. One-shot HSE06 is HSE06's energy and levels on r²SCAN+rVV10's orbitals, without self-consistency. It hasn't been checked against measurements. A search with twice the effort, from another seed, found a lower form, by over 0.02 J/m², in 3 of 34 films with an ending or moved ions that keep their phase. The largest gain was 0.09 J/m², or 8% of their mean surface energy. The records give the forms so found, but a film with no such start may have missed as much."], "members": [{"member": "n = 1", "note": "Its faces have over 11 μC/cm² of uncancelled charge.", "r²SCAN+rVV10": 72.0}, {"member": "n = 2", "note": "Its faces have over 11 μC/cm² of uncancelled charge.", "r²SCAN+rVV10": 70.0}, {"member": "n = 4", "note": "Its faces have over 11 μC/cm² of uncancelled charge.", "r²SCAN+rVV10": 79.0}]}]}